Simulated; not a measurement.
{"formula": "NaRaBO3", "space_group": "C2/m", "property": "spin–orbit splittings at the band edges", "method": {"name": "r²SCAN with spin–orbit coupling", "program": "dft", "known_error": "In our tests on 11 semiconductors with no atom heavier than tellurium, r²SCAN's split-off energies were typically 5% under the measured ones (in Carrier and Wei, arXiv:cond-mat/0403409), while its gaps are usually too narrow, and its spin splittings have had only one test against measurement (Sakano et al., arXiv:1205.3005)."}, "notes": ["The bands, and so the gap, were made self-consistent with spin–orbit coupling, with no atom moved.", "The crystal has an inversion, which with time reversal keeps every level twofold, so no band's spins are split.", "Coordinates of k are in the reciprocal axes of the conventional cell.", "The remaining notes are on the crystal's structure and ground state.", "Nearly all the compounds of Ra from which the hull is built are copies of like elements' compounds, so a missing competing phase is likelier than usual.", "The gap in r²SCAN is typically 20 to 30% too narrow, by our tests."], "structure": {"cell": {"a": 9.785, "b": 5.669, "c": 6.211, "beta": 97.1}, "sites": [["Na", "2a", 0, 0, 0], ["Na", "2c", 0, 0, 0.5], ["Ra", "4i", 0.3345, 0, 0.2536], ["B", "4i", 0.3313, 0, 0.7487], ["O", "4i", 0.1989, 0, 0.8077], ["O", "8j", 0.1022, 0.2888, 0.282]], "relaxed_in": "r²SCAN", "starting_structure": "a guess, made by putting other elements into another crystal's structure, with its cell estimated from like compounds, by learned potentials and a fit to DFT's volumes"}, "values": {"r²SCAN_gap_without_the_coupling_eV": 4.25, "r²SCAN_gap_with_the_coupling_eV": 4.25, "valence_top_at": "near k = (0.01, 0.16, 0)", "conduction_bottom_at": "Γ", "valence_spin_splitting_meV": 0, "valence_spin_splitting_coefficient_α_eV_Å": 0, "conduction_spin_splitting_meV": 0, "conduction_spin_splitting_coefficient_α_eV_Å": 0}, "ground_state": {"method": "r²SCAN", "program": "dft", "energy_above_hull_meV_per_atom": 0, "magnetic_order": "none"}, "notes_on_the_results": {"notes": ["Without the coupling, neither edge is a threefold level that lies clear of the other bands, so no split-off energy is given."]}, "run_times": {"this_property": ["r²SCAN+SOC single point with band energies (12 atoms, 48 k-points, with a search for the band edges over many further k-points): 2.8 min on 16 vCPUs (Intel Xeon)."]}}